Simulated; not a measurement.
{"formula": "Ba3YbRuIrO9", "space_group": "P6_3mc", "property": "relaxed structure and formation energy", "method": {"name": "r²SCAN", "program": "our DFT code", "known_error": "On oxides and halides in our tests, it missed measured formation enthalpies by 0.07 eV per atom and volumes by 1% on average. Its competing phases and elements may have used any of our builds. Put on one zero, their energies agreed within 0.13 meV per atom in nine of ten, but about one magnetic run in fifty ended in another state."}, "notes": ["A learned potential took the relaxation's first steps, and DFT finished it. No distortion of lower symmetry was looked for, except any that an order of spins or orbitals brings, so the crystal may be unstable against one.", "The values with spin–orbit coupling rest on a further run, with no atom moved and the spins started along c. All the others leave it out. In our tests on six compounds, our DFT code and VASP differed by 0.01 eV per atom on average in the coupling's effect on the formation energy.", "The hull is built from a list of measured and predicted phases of these elements, in the same method. Most of those were relaxed by a learned potential and then loosely by DFT, which in a few left the potential's cell as it was.", "In our tests the cohesive energies of 22 transition metals missed by 0.4 eV per atom on average, and a compound carries its elements' errors in proportion.", "A label such as Ba1 counts that element's sites, in the structure's order.", "Our list of phases has no other structure of this formula, so none was compared.", "r²SCAN binds trivalent Yb too weakly, by about 0.6 eV for each Yb atom beyond its usual error, and divalent YbCl₂ by 0.4, in our tests against measurement. It also puts Yb's filled 4f levels too high, which narrows the gap of a compound of divalent Yb or closes it.", "Its gap is called direct or indirect in the zone of the magnetic cell, which is twice as large as the crystal's primitive cell and folds its bands.", "Beside the open 4f shell of trivalent Ce, Eu or Yb, the gap in r²SCAN usually opens at the 4f levels, and was 4 to 8 times too narrow in our tests on five oxides.", "The magnetic orders were compared without spin–orbit coupling, which is strong on Ru, and can change which is lowest.", "r²SCAN can choose the wrong magnetic order, or give one to a crystal that really has none."], "caution": "Some of these results are doubtful; see the notes after them.", "structure": {"cell": {"a": 5.864, "c": 14.446}, "sites": [["Ba", "2a", 0, 0, 0], ["Ba", "2b", "1/3", "2/3", 0.1549], ["Ba", "2b", "1/3", "2/3", 0.84], ["Yb", "2a", 0, 0, 0.2488], ["Ru", "2b", "1/3", "2/3", 0.4125], ["Ir", "2b", "1/3", "2/3", 0.5862], ["O", "6c", 0.176, 0.824, 0.3384], ["O", "6c", 0.1757, 0.8243, 0.6652], ["O", "6c", 0.4899, 0.5101, 0.4982]], "relaxed_in": "r²SCAN", "before_relaxation": {"source": "a calculated one from the Alexandria database", "space_group": "P6_3mc", "cell": {"a": 5.959, "c": 14.652}, "sites": [["Ba", "2a", 0, 0, 0], ["Ba", "2b", "1/3", "2/3", 0.1558], ["Ba", "2b", "1/3", "2/3", 0.8416], ["Yb", "2a", 0, 0, 0.2495], ["Ru", "2b", "1/3", "2/3", 0.4121], ["Ir", "2b", "1/3", "2/3", 0.5867], ["O", "6c", 0.1767, 0.8233, 0.3393], ["O", "6c", 0.177, 0.823, 0.6634], ["O", "6c", 0.4895, 0.5105, 0.5005]]}}, "values": {"formation_energy_eV_per_atom": -2.384, "energy_above_hull_meV_per_atom": 0, "cohesive_energy_eV_per_atom": 5.53, "band_gap_eV": 0.21, "gap_is_direct": true, "least_direct_gap_eV": 0.21, "density_g_per_cm3": 7.89, "volume_Å3_per_atom": 14.34, "magnetic_order": "antiferromagnetic", "kind_of_order_is_decided_in_this_method": true, "net_moment_μB_per_formula_unit": 0.0, "formation_energy_with_spin_orbit_eV_per_atom": -2.401, "band_gap_with_spin_orbit_eV": 0.18, "dimensions_of_bonding": 3, "is_polar": true, "nearest_neighbours_Å": {"Ru–O": 1.92, "Ir–O": 1.97, "Yb–O": 2.15, "Ba–O": 2.89}, "neighbours": {"Ba1, Ba2 and Ba3": "12 O at 2.89 to 3.10 Å", "Yb": "6 O (3 at 2.15 and 3 at 2.21 Å) [YbO₆ octahedron]", "Ru": "6 O (3 at 1.92 and 3 at 2.02 Å) and 1 Ir at 2.51 Å [RuO₆ octahedron]", "Ir": "6 O (3 at 1.97 and 3 at 2.04 Å) and 1 Ru at 2.51 Å [IrO₆ octahedron, angles 85 to 93°]", "O1": "1 Ru at 1.92 Å, 1 Yb at 2.21 Å and 4 Ba (2 at 2.93, 1 at 2.94 and 1 at 3.10 Å)", "O2": "1 Ir at 1.97 Å, 1 Yb at 2.15 Å and 4 Ba (2 at 2.94, 1 at 2.98 and 1 at 2.99 Å)", "O3": "1 Ru at 2.02 Å, 1 Ir at 2.04 Å (Ru–O–Ir 77°) and 4 Ba (1 at 2.89, 1 at 2.91 and 2 at 2.93 Å)"}, "shortest_distances_of_other_pairs_Å": {"Ba–Ir": 3.53, "Ba–Ru": 3.54, "Ba–Yb": 3.59}, "lowest_mixture_of_other_formulas": [{"formula": "Ba2YbRuO6", "space_group": "Fm-3m", "share_of_atoms": 0.476, "formation_energy_eV_per_atom": -2.658, "structure_is_from": "the Materials Project"}, {"formula": "Ba4YbIr3O12", "space_group": "C2/m", "share_of_atoms": 0.381, "formation_energy_eV_per_atom": -2.19, "structure_is_by_analogy": true}, {"formula": "Ba3Ru2IrO9", "space_group": "R-3m", "share_of_atoms": 0.143, "formation_energy_eV_per_atom": -1.984, "structure_is_by_analogy": true}], "energy_above_that_mixture_meV_per_atom": 0}, "notes_on_the_results": {"notes": ["Through its 12 O, Ba1 shares faces with 6 Ba, 2 Yb, 3 Ru and 3 Ir, and corners with 12 Ba. Through its 12 O, Ba2 shares faces with 7 Ba, 3 Yb, 1 Ru and 3 Ir, and corners with 9 Ba and 3 Ru. Through its 12 O, Ba3 shares faces with 7 Ba, 3 Yb, 3 Ru and 1 Ir, and corners with 9 Ba and 3 Ir. Through its 6 O, Yb shares faces with 8 Ba, and corners with 3 Ru and 3 Ir. Through its 6 O, Ru shares faces with 7 Ba and 1 Ir, and corners with 3 Ba and 3 Yb. Through its 6 O, Ir shares faces with 7 Ba and 1 Ru, and corners with 3 Ba and 3 Yb.", "The formation energy is relative to bcc Ba, fcc Yb, hcp Ru, fcc Ir and O₂ molecules.", "In its magnetic order, a distortion shifts atoms by up to 0.02 Å, which is averaged out in the structure that is given.", "Spin–orbit coupling changes the gap by at most a third, and on average narrows the direct gaps by under a third of the least one, so the bands are taken not to be inverted by it. Its band edges weren't searched for again with spin–orbit coupling, so its gap with that may be too wide."]}, "run_times": {"relaxation_and_ground_state": ["The learned potential PET-MAD, first guess at the structure, which DFT may not use (30 atoms): 12 s on 4 vCPUs (Intel Xeon).", "Our DFT code, r²SCAN single point, 3 runs (30 atoms, spin-polarised): from 2.7 min (32 k-points) to 8.4 min (50 k-points, light settings) on 4 vCPUs, summing to 19 min.", "Our DFT code, r²SCAN single point, 17 runs (30 atoms, spin-polarised): from 1.9 min to 11 min (both of those: 50 k-points, light settings) on 16 vCPUs, summing to 78 min.", "Our DFT code, r²SCAN relaxation, 2 runs (30 atoms, spin-polarised): 7.4 min (50 k-points, 8 steps) and 11 min (147 k-points, 10 steps) on 16 vCPUs (Intel Xeon).", "Our DFT code, r²SCAN relaxation (30 atoms, 147 k-points, spin-polarised, 7 steps): 17 min on 32 vCPUs (Intel Xeon).", "Our DFT code, r²SCAN single point, 3 runs (30 atoms, 50 k-points, light settings): from 60 s to 84 s (spin-polarised) on 4 vCPUs (Intel Xeon), summing to 3.8 min.", "Our DFT code, r²SCAN single point, 19 runs (spin-polarised): from 26 s (30 atoms, 50 k-points, light settings) to 9.5 min (60 atoms, 200 k-points) on 16 vCPUs (Intel Xeon), summing to 37 min.", "Our DFT code, r²SCAN relaxation, 3 runs (60 atoms, spin-polarised, 5 steps): from 1.8 min (30 k-points) to 5.1 min (48 k-points) on 16 vCPUs (Intel Xeon), summing to 9.5 min.", "Our DFT code, r²SCAN relaxation, with its SCF unconverged (30 atoms, 147 k-points, spin-polarised): 8.8 min on 16 vCPUs (Intel Xeon).", "Our DFT code, r²SCAN single point with band energies, 4 runs (60 atoms, spin-polarised): from 61 s (16 k-points, bands at 11 k-points) to 10 min (200 k-points, bands at 67 k-points) on 16 vCPUs (Intel Xeon), summing to 22 min.", "Our DFT code, r²SCAN+SOC single point with band energies (60 atoms, 16 k-points, bands at 11 k-points): 4.3 min on 16 vCPUs (Intel Xeon).", "Together these used 58 vCPU-hours."]}}